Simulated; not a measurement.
{"formula": "K3Zn2MnF9", "space_group": "P4/mmm", "property": "electric field gradients and quadrupole couplings", "method": {"name": "r²SCAN+U (U = 1.7 eV on Mn)", "program": "dft", "known_error": "In our tests on 74 crystals, none a known magnet or with a U, 83 quadrupole couplings lay typically 10% from the measured ones, but small ones can be far off, and in four salts with nearly degenerate d orbitals Fe's Mössbauer splittings were mostly 1.6 to 3 times too large."}, "notes": ["The gradients are for atoms at rest. Vzz is the tensor's principal value of largest size. A coupling is the size of eQVzz/h, for the isotope's tabulated quadrupole moment Q (Stone, IAEA, INDC(NDS)-0833, 2021). A site's number counts its element's sites in the structure's order.", "The gradients are those of the magnetic state, whose order, uneven filling of the orbitals or slight distortion can give a site a gradient or an asymmetry that the structure's symmetry forbids. Where it makes a site's atoms differ, the largest is given. An NQR line leaves out the hyperfine field of that order, which would split it.", "The remaining notes are on the crystal's structure and ground state.", "In our tests on five chlorides and bromides, the gap in r²SCAN with a U was up to 1.5 eV too narrow. We have tested no fluoride, whose gap may be several eV too narrow.", "r²SCAN+U can choose the wrong magnetic order, or give one to a crystal that really has none."], "values": {"sites": {"K1": {"Vzz_1e21_V_per_m2": -0.06, "asymmetry": 0.0, "isotope": "39K", "quadrupole_coupling_size_MHz": 0.087, "highest_NQR_line_MHz": 0.044}, "K2": {"Vzz_1e21_V_per_m2": 0.036, "asymmetry": 0.0, "isotope": "39K", "quadrupole_coupling_size_MHz": 0.052, "highest_NQR_line_MHz": 0.026}, "Zn": {"Vzz_1e21_V_per_m2": -1.7, "asymmetry": 0.0, "isotope": "67Zn", "quadrupole_coupling_size_MHz": 5.01, "highest_NQR_line_MHz": 1.5}, "Mn": {"Vzz_1e21_V_per_m2": 2.91, "asymmetry": 0.0, "Vzz_axis": "along c (towards a neighbouring F)", "isotope": "55Mn", "quadrupole_coupling_size_MHz": 23.2, "highest_NQR_line_MHz": 6.96}, "F1": {"Vzz_1e21_V_per_m2": 9.82, "asymmetry": 0.0}, "F2": {"Vzz_1e21_V_per_m2": 5.76, "asymmetry": 0.08}, "F3": {"Vzz_1e21_V_per_m2": 7.74, "asymmetry": 0.0}, "F4": {"Vzz_1e21_V_per_m2": 9.0, "asymmetry": 0.03}}}, "structure": {"cell": {"a": 4.103, "c": 12.265}, "sites": [["K", "1a", 0, 0, 0], ["K", "2g", 0, 0, 0.3257], ["Zn", "2h", 0.5, 0.5, 0.1633], ["Mn", "1d", 0.5, 0.5, 0.5], ["F", "1c", 0.5, 0.5, 0], ["F", "2e", 0, 0.5, 0.5], ["F", "2h", 0.5, 0.5, 0.3258], ["F", "4i", 0, 0.5, 0.1633]], "relaxed_in": "r²SCAN+U (U = 1.7 eV on Mn)", "starting_structure": "a calculated one, made by putting other elements into a structure from the Materials Project or the Crystallography Open Database and relaxing it with the learned potential PET-OMat"}, "ground_state": {"method": "r²SCAN+U", "program": "dft", "energy_above_hull_meV_per_atom": 3, "magnetic_order": "antiferromagnetic"}, "notes_on_the_results": {"notes": ["By Löwdin's projections, Mn's d orbitals hold 5.22 electrons, and dxy + dx²−y² − (dxz + dyz)/2 − dz² is +0.02, with z along the axis of Vzz. These counts move charge from anions to cations, so they compare only between sites with like neighbours, and to about 0.03 electron. A positive imbalance makes Vzz more positive, but uneven p orbitals, which aren't counted, often outweigh it."]}, "run_times": {"this_property": ["r²SCAN+U single point with electric field gradients (30 atoms, 100 k-points, spin-polarised): 48 s on 16 vCPUs (Intel Xeon).", "r²SCAN+U single point (30 atoms, 100 k-points, spin-polarised): 43 s on 16 vCPUs (Intel Xeon).", "Together these used 24 vCPU-minutes."]}}